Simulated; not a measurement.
{"title": "Diffusion of Al through IrSi, by Si vacancies", "series": ["Al in silicides, on a non-metal's site", "Guests in IrSi, on the Si site"], "method": "Plane-wave PAW DFT in our DFT code, in a neutral periodic cell of the ideal crystal, of fixed size, at 0 K, with no zero-point energy or spin–orbit coupling. The learned potential PET-OMat-S 1.0 proposed starting structures, and gives none of the values. r²SCAN relaxed them with quicker settings: a 2×2×2 k-mesh, a smearing of 0.2 eV, coarser grids, larger cores for a host's late metals, and plane waves that fade out around 390 eV. r²SCAN's energies are single points at those structures, on a 6×6×5 mesh (interpolated from a coarser one) with that cutoff at 570 eV and a search for lower electronic and magnetic states, and are extrapolated from a smearing of 0.1 eV to none. PBEsol, RPBE and optB86b-vdW gave single points on the coarse mesh, with spin only where r²SCAN has moments and with those structures stretched to each one's own lattice, and take r²SCAN's correction for the mesh.", "search": "The potential found 27 forms and tried 107 paths between them. r²SCAN then made 18 relaxations, screened the saddles that could matter by single points, and made 16 climbing-image elastic bands, from bent starts. No saddle's vibrations were calculated. The search allows one vacancy, within 4.9 Å of the guest, and at most one host atom on a wrong site, so it leaves out clusters of vacancies. This is diffusion through the perfect lattice, while in a real film grain boundaries are often much faster.", "definitions": "The migration barrier is the highest saddle of the lowest path found on which the guest can travel without end, over the defect's lowest form. The pair has to travel as a whole, so the vacancy must also get round the guest, or leave it and come back. A binding energy is positive where the two attract. The activation energies are the highest saddle over the lone guest on its site, with and without the cost of making the vacancy, and hold at low temperature while few guests are paired. But where a vacancy costs less than the binding energy, most guests on these sites are paired in equilibrium, so the one with equilibrium vacancies counts from the pair, and equals the migration barrier. Clusters aren't allowed for. A guest that prefers another sort of site has to pay that difference too. A removed host atom goes to a reservoir at either of two limits. Each is where the host meets that pure element (face-centred cubic Ir; diamond-cubic Si) or, if that comes first, where the other element's vacancies cost nothing. Each method has its own limits, which are named as in r²SCAN. These are outer bounds, which ignore antisites, the host's other compounds and any that the guest would form. A relaxation volume is by how much the defect would swell the crystal at a fixed shape (which the bulk modulus also assumes), and directions are on the conventional cell's three axes.", "known_errors": "Against measurements, the main method's activation energies with equilibrium vacancies, taken at a pure element's chemical potential or midway between the two and not at these records' narrower limits, were 51% off on average (2.25 eV, and at worst 101% too high, for Mo in MoSi₂) for 10 cases in TiC, ZrC, NbC, NiAl, MoSi₂, TiSi₂, CoSi₂ and TiN, and 9 were too high. That misses our mark for the values. The other functionals erred alike. The cell's size and the search's limits explain a part. The rest, which wasn't tested, is probably that real samples are off stoichiometry, and diffuse by clusters of defects or along boundaries. So diffusion in a real film may be many decades faster. The barrier wasn't checked apart from the other terms. In tests, a final mesh 1.6 times as dense moved 9 barriers by 0.01 eV on average (0.4% of their size, and 0.03 eV at most), and 21 vacancies' formation energies by 0.03 eV on average (1.4% of their size, and 0.13 eV at most). Cells of twice the size moved 14 barriers by 0.09 eV on average (3.0% of their size, and 0.39 eV at most), and 12 vacancies' formation energies by 0.07 eV on average (2.3% of their size, and 0.29 eV at most). VASP in our DFT code's place moved 7 barriers by 0.01 eV on average (0.3% of their size, and 0.02 eV at most), and 4 vacancies' formation energies by 0.01 eV on average (0.3% of their size, and 0.02 eV at most). The search can miss a lower path or form. Of 53 routes that a test searched again, twice as hard and with other potentials, 4 ended with a saddle or a resting form over 0.1 eV lower, and 2 with one that much higher, by up to 23% of the barrier. Binding energies are less sure in proportion. The denser mesh moved 7 of them by 0.03 eV on average (9% of their size, and 0.06 eV at most), and the larger cells moved 10 by 0.04 eV (10%, and 0.14 eV at most).", "host": {"name": "IrSi", "structure": "MnP type", "space_group": "Pnma (62)", "r²SCAN lattice constants, Å": [5.54, 3.259, 6.265], "r²SCAN bulk modulus, GPa": 242, "supercell": "96 sites, at least 11.61 Å from their images", "formation energy, eV per atom": {"r²SCAN": -0.73, "PBEsol": -0.73, "RPBE": -0.66, "optB86b-vdW": -0.65}, "r²SCAN mean Bader charges, e": {"Ir": -1.32, "Si": 1.32}, "r²SCAN chemical potentials, in eV from the pure elements'": {"Ir-rich": {"Ir": 0.0, "Si": -1.46}, "Si-rich": {"Ir": -1.46, "Si": 0.0}}}, "values": {"migration barrier, eV": {"r²SCAN": 1.14, "PBEsol": 1.14, "RPBE": 1.05, "optB86b-vdW": 1.14}, "vacancy's formation energy, eV": {"against pure Si": {"PBEsol": 3.62, "RPBE": 3.24, "optB86b-vdW": 3.47}, "Ir-rich": {"PBEsol": 2.17, "RPBE": 1.91, "optB86b-vdW": 2.17}, "Si-rich": {"PBEsol": 3.62, "RPBE": 3.24, "optB86b-vdW": 3.47}}, "activation energy with equilibrium vacancies, eV": {"Ir-rich": {"PBEsol": 3.24, "RPBE": 2.86, "optB86b-vdW": 3.19}, "Si-rich": {"r²SCAN": 4.55, "PBEsol": 4.7, "RPBE": 4.19, "optB86b-vdW": 4.48}}, "binding energy of the lowest pair, eV": {"r²SCAN": 0.1, "PBEsol": 0.07, "RPBE": 0.1, "optB86b-vdW": 0.12}, "activation energy at a fixed concentration of vacancies, eV": {"r²SCAN": 1.04, "PBEsol": 1.07, "RPBE": 0.95, "optB86b-vdW": 1.02}, "r²SCAN binding energy of a pair 4.87 Å apart, eV": 0.08, "the path's highest hop that moves the guest": {"in which": "the guest moves 2.35 Å", "its top over the lowest pair, eV": {"r²SCAN": 0.74, "PBEsol": 0.66, "RPBE": 0.66, "optB86b-vdW": 0.71}}, "directions": "That barrier is for travel along [0 1 0] or any equivalent. A vacancy that goes further than 4.9 Å from the guest wasn't tried, and might open more directions at that barrier.", "migration barrier in all three dimensions (an upper bound), eV": {"r²SCAN": 1.62, "PBEsol": 1.66, "RPBE": 1.52, "optB86b-vdW": 1.61}}, "rates": {"about": "Each is log₁₀ of a rate in s⁻¹, as ν exp(−E/kT) with that functional's energy. ν is 8.4 THz, the frequency in a sine-shaped well of the limiting hop's r²SCAN height, length and mass. That leaves out the entropy and the number of equivalent hops, which can add two or more decades, and an error of 0.1 eV is 0.75 decades at 400 °C.", "one pair's passages over the highest saddle": {"100 °C": {"r²SCAN": -2.4, "PBEsol": -2.5, "RPBE": -1.3, "optB86b-vdW": -2.5}, "400 °C": {"r²SCAN": 4.4, "PBEsol": 4.4, "RPBE": 5.0, "optB86b-vdW": 4.4}, "800 °C": {"r²SCAN": 7.6, "PBEsol": 7.6, "RPBE": 8.0, "optB86b-vdW": 7.6}}}, "the lowest form, in r²SCAN": {"form": "The guest is on a site of Si, 0.14 Å from its centre. Empty site: Si (4.9 Å from the guest).", "guest's nearest atoms' distances, Å": {"Ir": [2.48, 2.51, 2.51, 2.6, 2.62, 2.62], "Si": [2.73, 2.73]}, "guest's Bader charge, e": 2.21, "guest's Bader volume, Å³": 4.7, "guest's moment, μB": 0.0, "relaxation volume, Å³": -3.1, "atoms around the guest (x y z from it, Å)": "Ir 1.76 0.00 -1.74; Ir -1.07 -1.79 1.39; Ir -1.07 1.79 1.39; Ir -1.04 0.00 -2.38; Ir 1.72 -1.81 0.80; Ir 1.72 1.81 0.80; Si -2.03 -1.60 -0.87; Si -2.04 1.60 -0.87; Si -0.02 -3.28 -0.16; Si -0.02 3.28 -0.16; Si 2.66 0.00 2.13; Si -2.72 0.00 2.18"}, "the highest saddle, in r²SCAN": {"on a hop in which": "an atom of Si moves 1.65 Å", "that atom's nearest atoms' distances, Å": {"Ir": [2.32, 2.35, 2.38, 2.39, 2.97], "Al": [2.43], "Si": [2.93]}, "guest's nearest atoms' distances, Å": {"Ir": [2.43, 2.5, 2.51, 2.56, 2.56, 2.66], "Si": [2.43, 3.02]}, "guest's Bader charge, e": 2.2, "guest's Bader volume, Å³": 4.7, "guest's moment, μB": 0.0, "relaxation volume, Å³": 0.3, "atoms around the guest (x y z from it, Å)": "Ir 1.64 0.07 -1.79; Si -2.30 0.68 -0.40; Ir 1.57 -1.74 0.88; Ir -1.24 -1.54 1.55; Ir -1.24 1.67 1.49; Ir 1.57 1.84 0.86; Ir -1.19 0.06 -2.38; Si -0.28 -3.01 -0.13; Si -0.25 3.19 -0.13; Si 2.51 0.06 2.22"}, "path": {"about": "Energies here are r²SCAN's with the quicker settings, over form A, which is the lowest with the final ones. These hops can be repeated without end, and each round advances the guest by 1.63 Å along [0 1 0] on average.", "forms": {"A": {"energy, eV": 0.0, "form": "The guest is on a site of Si, 0.14 Å from its centre. Empty site: Si (4.9 Å from the guest)."}, "B": {"energy, eV": 0.0, "form": "The guest is on a site of Si, 0.2 Å from its centre. Empty site: Si (2.5 Å from the guest)."}, "C": {"energy, eV": 0.87, "form": "The guest is on a site of Si, 0.28 Å from its centre. Empty or shared sites: Si (2.9 Å from the guest), Si (2.9 Å from the guest). An atom of Si (2.4 Å from the guest) lies off the sites, 2.34 Å from an atom of Ir."}}, "hops": [{"from": "B", "to": "C", "in which": "an atom of Si moves 1.65 Å", "top, eV": 1.13}, {"from": "C", "to": "B", "in which": "an atom of Si moves 1.65 Å", "top, eV": 1.13}, {"from": "B", "to": "B", "in which": "the guest moves 2.35 Å", "top, eV": 0.77}]}, "run_times": ["r²SCAN relaxation of the perfect supercell, in our DFT code (96 atoms): 40 s on 16 vCPUs (AMD EPYC).", "r²SCAN single points at the full cutoff, on the fine mesh with a search for lower electronic states, and on the coarse mesh, in our DFT code, 10 runs (95 to 96 atoms): 32 to 43 s each on one H100.", "single points in PBEsol, RPBE, optB86b-vdW, in our DFT code, 4 runs (95 to 96 atoms): 9 to 38 s each on one H100.", "relaxations of a reference crystal or molecule in each functional, in our DFT code, 8 runs (1 to 8 atoms): 6 to 105 s each on 8 vCPUs (AMD EPYC).", "a search for forms and paths with the learned potential PET-OMat-S 1.0, which only proposes structures (95 atoms): 775 s on 8 vCPUs (Intel Xeon).", "a stretch of the search for the lowest path, which is many r²SCAN relaxations and elastic bands, in our DFT code (95 atoms): 196 s on one H100.", "a search for single sites' forms with the learned potential PET-OMat-S 1.0, which only proposes structures, 2 runs (95 to 96 atoms): 76 to 325 s each on 4 vCPUs (AMD EPYC, Intel Xeon).", "r²SCAN relaxations of one site, in our DFT code, 2 runs (95 to 96 atoms): 53 to 155 s each on 8 vCPUs (AMD EPYC, AMD EPYC 9755)."]}